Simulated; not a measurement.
{"formula": "Am2Pd2Zn", "space_group": "Immm", "property": "magnetic ground state among collinear orders", "method": {"name": "r²SCAN", "program": "dft", "known_error": "On compounds of Ce, Yb and the actinides in our tests, it told rightly whether a magnet has a net moment or is an antiferromagnet in 29 of 41, and gave moments to 30 of 43 that have no magnetic order."}, "notes": ["The moments are spins alone, and a site's is that within a sphere whose radius is about 0.4 of its atom's shortest bond.", "The values with spin–orbit coupling rest on a further run, with no atom moved and the spins started along c. All the others leave it out.", "The polarisation is averaged over about 0.1 eV.", "Rough estimates, from structures that learned potentials relaxed, put some other structures of this formula higher, and DFT didn't calculate them.", "Nearly all the compounds of Am from which the hull is built are copies of like elements' compounds, so a missing competing phase is likelier than usual.", "A partly filled 5f shell has several states in r²SCAN, and a calculation can end in one that is up to 0.1 eV per atom above the lowest, with another gap and another ranking of the magnetic orders. In our tests, r²SCAN's volumes for metals with moments on americium ran from 4 to 15% too large. In our tests against measurement, r²SCAN bound trivalent americium too weakly, by about 0.8 eV for each Am atom, and tetravalent by 0.4. So it can make americium divalent where it really isn't.", "The moments on americium are the spins alone, without the orbital moment. In trivalent americium, the usual kind, the orbital moment cancels the spin, so americium may really have no moment.", "DFT can miss strong correlation in the 5f bands of americium, so the real states at the Fermi level may be quite different.", "r²SCAN can give a metal moments that are too large, or that the real one lacks, and can choose the wrong order."], "caution": "Some of these results are doubtful; see the notes after them.", "structure": {"cell": {"a": 4.322, "b": 5.648, "c": 8.966}, "sites": [["Am", "4i", 0, 0, 0.3008], ["Pd", "4g", 0, 0.2561, 0], ["Zn", "2b", 0, 0.5, 0.5]], "relaxed_in": "r²SCAN", "starting_structure": "a guess, made by putting other elements into another crystal's structure, with its cell estimated from like compounds, by learned potentials and a fit to DFT's volumes"}, "values": {"magnetic_order": "ferromagnetic", "kind_of_order_is_decided_in_this_method": true, "net_moment_μB_per_formula_unit": 14.41, "magnetisation_T": 1.53, "site_moments_μB": {"Am": 6.5}, "spin_polarisation_at_fermi_level_percent": 36, "with_spin_orbit": {"sizes_of_spin_moments_μB": {"Am": 6.26}, "net_spin_moment_μB_per_formula_unit": 13.92}, "without_it_on_the_same_k_points": {"sizes_of_spin_moments_μB": {"Am": 6.5}, "net_spin_moment_μB_per_formula_unit": 14.34}, "list_of_orders": [{"order": "parallel spins", "energy_meV_per_magnetic_atom": 0}, {"order": "spins opposed in none of the Am–Am pairs at 3.57 Å, 1/4 at 3.67 Å and none at 5.39 Å", "energy_meV_per_magnetic_atom": 21}, {"order": "spins opposed in all of the Am–Am pairs at 3.57 Å, half at 3.67 Å and all at 5.39 Å", "energy_meV_per_magnetic_atom": 35}, {"order": "spins opposed in all of the Am–Am pairs at 3.57 Å, half at 3.67 Å and none at 5.39 Å", "energy_meV_per_magnetic_atom": 37}]}, "ground_state": {"method": "r²SCAN", "program": "dft", "energy_above_hull_meV_per_atom": 0}, "notes_on_the_results": {"notes": ["By their coarse meshes of k-points, the list's energies can be several meV off.", "This is the lowest state found from 11 collinear starts. The list's distances and energies, per Am, are from rougher runs with fewer k-points, on the structure relaxed from parallel spins. With the two compared states relaxed and with the full k-points, the best other state of short period (spins opposed in all of the pairs at 3.57 Å, half at 3.67 Å and all at 5.39 Å) lies 32 meV per Am higher. An order that turns over less often, as with two layers up and two down, or unevenly, as with one spin in four, lies closer to parallel spins, at +17.6 meV per Am with the full k-points, but isn't counted as the best other state. The list leaves out further states, from +38 up.", "Spin–orbit coupling takes the ground state's density of states at the Fermi level from 0.62 to 1.08 per eV per atom. So large a change may come from a sharp peak, and is then unreliable."]}}